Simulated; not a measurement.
{"formula": "Sc3Pt", "space_group": "Pnma", "property": "electric field gradients and quadrupole couplings", "method": {"name": "r²SCAN", "program": "dft", "known_error": "These runs use's own PAW data, which differ from the ground state's."}, "notes": ["The gradients are for atoms at rest. Vzz is the tensor's principal value of largest size. A coupling is the size of eQVzz/h, for the isotope's tabulated quadrupole moment Q (Stone, IAEA, INDC(NDS)-0833, 2021). A site's number counts its element's sites in the structure's order.", "Spin–orbit coupling is left out, which can move the gradients at and beside Pt. In our tests it moved some heavy elements' by next to nothing, and Bi's in Bi₂Se₃ by over half.", "We haven't compared a gradient at Pt with measurement, so the known error doesn't cover it."], "caution": "Some of these results are doubtful; see the notes after them.", "structure": {"cell": {"a": 6.515, "b": 8.765, "c": 6.102}, "sites": [["Sc", "4c", 0.024, 0.25, 0.1034], ["Sc", "8d", 0.1875, 0.0537, 0.6924], ["Pt", "4c", 0.4103, 0.25, 0.9724]], "relaxed_in": "r²SCAN", "starting_structure": "a calculated one from the Alexandria database"}, "values": {"sites": {"Sc1": {"Vzz_1e21_V_per_m2": -3.85, "asymmetry": 0.29, "isotope": "45Sc", "quadrupole_coupling_size_MHz": 20.5, "highest_NQR_line_MHz": 4.35}, "Sc2": {"Vzz_1e21_V_per_m2": -3.27, "asymmetry": 0.84, "isotope": "45Sc", "quadrupole_coupling_size_MHz": 17.4, "highest_NQR_line_MHz": 3.45}, "Pt": {"Vzz_1e21_V_per_m2": 22.4, "asymmetry": 0.35, "Vzz_axis": "along a"}}}, "ground_state": {"method": "r²SCAN", "program": "dft", "energy_above_hull_meV_per_atom": 22, "magnetic_order": null}, "notes_on_the_results": {"notes": ["By Löwdin's projections in the DFT code, Pt's d orbitals hold 8.96 electrons, and dxy + dx²−y² − (dxz + dyz)/2 − dz² is +0.01, with z along the axis of Vzz. These counts move charge from anions to cations, so they compare only between sites with like neighbours, and to about 0.03 electron. A positive imbalance makes Vzz more positive, but uneven p orbitals, which aren't counted, often outweigh it.", "The gradient at Pt is what is left of large parts that cancel.", "At Sc1 and Sc2, a coarser mesh of k-points may change the gradient by up to a quarter, or by 0.04 × 10²¹ V/m² where it is small.", "Where the asymmetry is near 1, Vzz's sign and axis say little."]}, "run_times": {"this_property": ["r²SCAN single point with electric field gradients (16 atoms, 560 k-points): 6.1 min on 4 vCPUs (Intel Xeon).", "r²SCAN single point with electric field gradients on a coarser k-mesh as a check (16 atoms, 240 k-points): 1.9 min on 4 vCPUs (Intel Xeon).", "r²SCAN single point (16 atoms, 240 k-points): 13 s on 16 vCPUs (AMD EPYC).", "Together these used 36 vCPU-minutes."]}}